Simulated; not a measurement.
{"formula": "K2HfSnTe4", "space_group": "P2/m", "property": "refractive index and optical absorption", "method": {"name": "r²SCAN with spin–orbit coupling, by independent particles, with the shift that would give HSE06's gap without the coupling, and without excitons, local fields or phonons", "program": "dft", "known_error": "In our tests it missed 15 measured gaps of compounds of Tl, Pb or Bi by 0.4 eV on average, mostly too low, and eight refractive indices were 4% too high."}, "notes": ["Each transition is smeared by 0.1 eV, which limits how well an onset is placed."], "caution": "Some of these results are doubtful; see the notes after them.", "values": {"refractive_index_at_long_wavelengths": 3.3, "electronic_permittivity": 11.1, "refractive_index_at_589_nm": 2.69, "refractive_index_at_589_nm_by_polarisation": {"along a": 2.45, "along b": 2.65, "perpendicular to the ab plane": 2.98}, "birefringence_at_long_wavelengths": 1.078, "birefringence_at_589_nm": 0.526, "abbe_number": null, "onset_of_direct_absorption_at_1_per_μm_eV": 1.16, "onset_above_band_gap_eV": 0.83, "onset_of_direct_absorption_at_10_per_μm_eV": 1.46, "direct_absorption_at_589_nm_per_μm": 34, "efficiency_of_an_ideal_solar_cell_0.5_μm_thick_by_direct_absorption_percent": 4.5}, "structure": {"cell": {"a": 7.781, "b": 4.339, "c": 8.331, "beta": 106.48}, "sites": [["K", "1a", 0, 0, 0], ["K", "1e", 0.5, 0.5, 0], ["Hf", "1f", 0, 0.5, 0.5], ["Sn", "1g", 0.5, 0, 0.5], ["Te", "2m", 0.2165, 0, 0.6992], ["Te", "2n", 0.2415, 0.5, 0.2942]], "relaxed_in": "r²SCAN+rVV10", "starting_structure": "a calculated one from the Alexandria database"}, "ground_state": {"method": "r²SCAN+rVV10", "program": "dft", "energy_above_hull_meV_per_atom": 0, "magnetic_order": "none"}, "notes_on_the_results": {"notes": ["Every transition is moved up by 0.28 eV, which without the coupling would make the least direct gap 0.49 eV, as in HSE06. The coupling narrows r²SCAN's least direct gap by 0.05 eV, to 0.16 eV, which the shift makes 0.44 eV. It narrows r²SCAN's band gap by 0.04 eV, and the same change turns the 0.37 eV in HSE06 into 0.33 eV.", "Direct absorption that is under 1 per μm, but can still matter in a thick piece, begins at the least direct gap of 0.44 eV.", "Some polarisation reaches 1 per μm at 0.44 eV, but from 0.73 to 1.02 eV none does, and only at 1.84 eV do they all. The first polarisation lies at 5° from a and the last perpendicular to the ab plane, 87° apart. In between, the strongest absorption falls back to 0.69 per μm, at 0.92 eV.", "Up to 7 eV, the mean ε₂, smoothed by 0.1 eV, has peaks of 0.86 at 0.6 eV, 13 at 1.9 eV and 11 at 4.3 eV.", "Light of 589 nm lies above the direct gap, so the index there is the real part of a complex one, which we haven't tested and which can change fast with the wavelength. The mean index doesn't rise from 656 nm to 486, where it is 3.57 and 2.93, so it has no Abbe number.", "The mean indices, the absorption, its onsets and the efficiency are from n and k averaged over the three principal polarisations, whose permittivities are the eigenvalues of the complex tensor. The electronic permittivity is the mean of those eigenvalues in the static limit, and so needn't be the mean index squared. At 589 nm the three polarisations have indices of 2.45, 2.65 and 2.98, and coefficients 4πk/λ of 73, 27 and 1.5 per μm. The onsets that are given for single polarisations are for linear ones, which needn't be these. Where the polarisations differ much, a real film or powder can be far from their mean, depending on its grains' size and orientation. Strong transitions at lower photon energies push at least one polarisation's ε₁ near or below zero there. Local fields and those transitions' lifetimes would move and weaken that resonance, so the values at this wavelength are only rough.", "Sunlight (AM1.5G) offers 68.5 mA/cm² above the band gap of 0.33 eV, of which a film 500 nm thick on a mirror, with no reflection at its front, absorbs 52.3 by direct transitions. With only the radiative loss of a perfect absorber with that gap, a film's efficiency would be 4.5%. That is as uncertain as the absorption near the edge.", "Without the coupling, by the same functional and shift, absorption would reach 1 per μm at 1.28 eV, which is 0.91 eV above its band gap of 0.37 eV; at 589 nm the absorption would be 39 per μm and the index 2.67; a film's efficiency would be 5.2%.", "The shift exceeds the unshifted direct gap with the coupling, so the strength of the absorption near the edge is uncertain.", "A weaker band lies below the main absorption, and the onset at 1 per μm may be either's.", "The onsets share the error of HSE06's gap. In our tests on 27 semiconductors to which it gave under 1 eV, HSE06 missed the measured gap by 0.2 eV on average.", "The remaining notes are on the crystal's structure and ground state.", "In r²SCAN+rVV10, a gap as narrow as this crystal's is often half the real one, or less."]}, "run_times": {"this_property": ["r²SCAN single point, 2 runs (8 atoms): 10 s (36 k-points) and 20 s (144 k-points) on 4 vCPUs (Intel Xeon).", "r²SCAN single point with band energies (8 atoms, 80 k-points, bands at 157 k-points): 21 s on 16 vCPUs (Intel Xeon).", "r²SCAN single point with band energies, 2 runs (8 atoms, 80 k-points): 16 s (bands at 20 k-points) and 22 s (bands at 40 k-points) on 4 vCPUs (Intel Xeon).", "HSE06 single point with band energies, 2 runs (8 atoms, 54 k-points): 14 s (bands at 8 k-points) and 34 s (bands at 5 k-points) on 16 vCPUs.", "r²SCAN+SOC single point with band energies (8 atoms, 54 k-points, with a search for the band edges over many further k-points): 21 s on 16 vCPUs (Intel Xeon).", "r²SCAN+SOC ground state and band symmetries (8 atoms, 96 k-points): 76 s on 16 vCPUs (Intel Xeon).", "r²SCAN+SOC single point with independent-particle optics (8 atoms, 150 k-points, 1,200-point k-mesh for the optics, 226 bands): 7.7 min on 16 vCPUs (AMD EPYC).", "r²SCAN single point with independent-particle optics (8 atoms, 150 k-points, 1,200-point k-mesh for the optics, 113 bands): 65 s on 16 vCPUs (AMD EPYC).", "r²SCAN single point with independent-particle optics (8 atoms, 120 k-points, 60-point k-mesh for the optics, 113 bands, k·p interpolation between the k-points): 2.1 min on 4 vCPUs (Intel Xeon).", "Together these used 3.3 vCPU-hours."]}}